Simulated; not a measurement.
{"formula": "VSb3(PO4)4", "space_group": "Pm", "property": "orbital make-up of the electronic states", "method": {"name": "r²SCAN+U (U = 1 eV on V), with Löwdin's projections of the states", "program": "our DFT code", "known_error": "In our tests on eleven compounds of Cr to Ni, VASP's U, which acts on other orbitals than our DFT code's, gave the d states 1 to 9 points more of the valence edge, in one made the lowest empty state another band's, and moved the d states' centre up by up to 0.4 eV and the anion's p down by up to 0.6 in the five where those were compared, while another choice of orbitals often changes a share by 10 to 60% of itself."}, "notes": ["Our DFT code projects the states on free atoms' orbitals, made orthogonal by Löwdin's method, and our own script averages over energy, so counts and shares are approximate.", "A shell's centre is the mean energy of the middle 80% of its filled states, over all its element's atoms, and its marks are the means around their 10% and 90% points. Its count includes its share of the bonds, so a formally empty shell has one too.", "What a shell has below the lowest energy that is counted, as in the 2s bands of N, O and F, is left out, so its count can be short.", "Energies are from the valence-band top, and states are counted down to −12 eV, or −17 for Sb 5s. A shell may have gaps between its marks, so its centre is a mean and needn't be a level. Weight in a distant band can pull a mark far out, and the centre too.", "The U lowers the filled states of the shell that it acts on and raises the empty ones, so these figures depend on its size.", "The shares of the highest filled and the lowest empty state are means over any states that are degenerate with them. Those within 0.3 eV can differ, since a flatter band nearby can outweigh that state.", "The rest of the states lies in shells that aren't named, such as most elements' outer s, or in no orbital, as between the atoms. Most metals' empty p shells aren't projected on, so their neighbours' counts and shares take in part of that weight.", "These states are calculated without spin–orbit coupling, which would split Sb 5p.", "The remaining notes are on the crystal's structure and ground state.", "In our tests on oxides, the gap in r²SCAN with a U missed measured ones by 0.5 eV on average, and was about as often too wide as too narrow.", "r²SCAN+U can choose the wrong magnetic order, or give one to a crystal that really has none."], "caution": "The crystal's structure or ground state is in some doubt; see the notes after the results.", "values": {"filled_shells": {"V 3d": {"electrons_per_atom": 3.0, "centre_eV": -2.31, "lower_mark_eV": -6.6, "upper_mark_eV": -0.3}, "Sb 5s": {"electrons_per_atom": 1.7, "centre_eV": -6.51, "lower_mark_eV": -11.0, "upper_mark_eV": -0.8}, "Sb 5p": {"electrons_per_atom": 1.3, "centre_eV": -5.37, "lower_mark_eV": -8.5, "upper_mark_eV": -1.7}, "P 3p": {"electrons_per_atom": 1.1, "centre_eV": -6.41, "lower_mark_eV": -8.3, "upper_mark_eV": -3.8}, "O 2p": {"electrons_per_atom": 5.0, "centre_eV": -4.3, "lower_mark_eV": -8.1, "upper_mark_eV": -1.8}}, "shares_within_0.3_eV_of_the_valence_band_top_percent": {"O 2p": 47, "V 3d": 31, "Sb 5s": 16, "Sb 5p": 2, "P 3p": 1, "the rest": 4}, "shares_within_0.3_eV_of_the_conduction_band_bottom_percent": {"V 3d": 83, "O 2p": 13, "P 3p": 1, "Sb 5p": 1, "the rest": 2}, "shares_of_the_highest_filled_state_percent": {"O 2p": 61, "Sb 5s": 28, "V 3d": 4, "Sb 5p": 3, "the rest": 4}, "shares_of_the_lowest_empty_state_percent": {"V 3d": 84, "O 2p": 11, "Sb 5p": 2, "P 3p": 1, "the rest": 2}, "other_spins_edge_below_the_valence_band_top_eV": 0.01, "other_spins_edge_above_the_conduction_band_bottom_eV": 1.23, "top_and_bottom_have_opposite_spins": false}, "structure": {"cell": {"a": 4.961, "b": 6.55, "c": 9.985, "beta": 97.23}, "sites": [["V", "1a", 0.0078, 0, -0.0017], ["Sb", "1a", 0.1027, 0, 0.4416], ["Sb", "1b", 0.5939, 0.5, 0.1039], ["Sb", "1b", 0.694, 0.5, 0.589], ["P", "1a", 0.6165, 0, 0.175], ["P", "1a", 0.6987, 0, 0.6795], ["P", "1b", 0.036, 0.5, 0.8961], ["P", "1b", 0.0942, 0.5, 0.3695], ["O", "1a", 0.3094, 0, 0.1524], ["O", "1a", 0.7128, 0, 0.3265], ["O", "1a", 0.7849, 0, 0.8316], ["O", "1a", 0.9724, 0, 0.6179], ["O", "1b", 0.026, 0.5, 0.7411], ["O", "1b", 0.3995, 0.5, 0.3775], ["O", "1b", 0.7324, 0.5, 0.9256], ["O", "1b", 0.9753, 0.5, 0.2212], ["O", "2c", 0.1754, 0.3045, 0.9567], ["O", "2c", 0.5328, 0.1888, 0.6318], ["O", "2c", 0.7464, 0.1775, 0.1012], ["O", "2c", 0.9817, 0.3197, 0.4494]], "relaxed_in": "r²SCAN+U (U = 1 eV on V)", "starting_structure": "a calculated one from the Alexandria database"}, "ground_state": {"method": "r²SCAN+U", "program": "our DFT code", "energy_above_hull_meV_per_atom": 88, "magnetic_order": "ferromagnetic", "kind_of_order_is_decided_in_this_method": false}, "notes_on_the_results": {"notes": ["The remaining notes are on the crystal's structure and ground state.", "The magnetic order is undecided, since the lowest states are too close to rank with confidence.", "The electrons with a U may settle in several states, and this is the lowest that a search found in this cell."]}, "run_times": {"this_property": ["Our DFT code, r²SCAN+U single point with density of states (24 atoms, 60 k-points, 594-point k-mesh for the density of states, spin-polarised): 3.0 min on 16 vCPUs (AMD EPYC)."]}}